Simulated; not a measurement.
{"formula": "PbMgNiF6", "space_group": "P-31c", "property": "relaxed structure and formation energy", "method": {"name": "r²SCAN+U (U = 2.4 eV on Ni)", "program": "dft", "known_error": "On oxides and halides with a U in our tests, it missed measured formation enthalpies by 0.03 eV per atom and volumes by 1% on average. Its competing phases and elements may have used any of our builds. Put on one zero, their energies agreed within 0.13 meV per atom in nine of ten, but about one magnetic run in fifty ended in another state."}, "notes": ["A learned potential took the relaxation's first steps, and DFT finished it. No distortion of lower symmetry was looked for, except any that an order of spins or orbitals brings, so the crystal may be unstable against one.", "The values with spin–orbit coupling rest on a further run, with no atom moved and the spins started along c. All the others leave it out. In our tests on four compounds of Pb, formation energies lay 0.12 eV per atom below measured enthalpies on average without the coupling, and 0.03 below with it.", "The hull is built from a list of measured and predicted phases of these elements, in the same method. Most of those were relaxed by a learned potential and then loosely by DFT, which in a few left the potential's cell as it was.", "The energies of the metals with a U, and of O₂, F₂ and Cl₂, each have a shift that is fitted to measured formation enthalpies.", "In our tests on fluorides of Cr and Co, the method favoured the metal's higher valence by about 0.2 eV per metal atom, which bears on the energy above the hull.", "The formation energy is relative to fcc Pb, hcp Mg, Ni's fitted energy and F₂'s fitted energy.", "Our list of phases has no other structure of this formula, so none was compared.", "In our tests on five chlorides and bromides, the gap in r²SCAN with a U was up to 1.5 eV too narrow. We have tested no fluoride, whose gap may be several eV too narrow.", "With spin–orbit coupling a gap in r²SCAN+U is usually too narrow, so it needn't be nearer the real one than the gap without.", "r²SCAN+U can choose the wrong magnetic order, or give one to a crystal that really has none."], "caution": "Some of these results are doubtful; see the notes after them.", "structure": {"cell": {"a": 5.27, "c": 10.515}, "sites": [["Pb", "2b", 0, 0, 0], ["Mg", "2c", "1/3", "2/3", 0.25], ["Ni", "2d", "2/3", "1/3", 0.25], ["F", "12i", 0.0031, 0.3702, 0.1458]], "relaxed_in": "r²SCAN+U (U = 2.4 eV on Ni)", "before_relaxation": {"source": "a calculated one from the Alexandria database", "space_group": "P-31c", "cell": {"a": 5.348, "c": 10.558}, "sites": [["Pb", "2b", 0, 0, 0], ["Mg", "2c", "1/3", "2/3", 0.25], ["Ni", "2d", "2/3", "1/3", 0.25], ["F", "12i", 0.0025, 0.3696, 0.1455]]}}, "values": {"formation_energy_eV_per_atom": -2.893, "energy_above_hull_meV_per_atom": 22, "band_gap_eV": 4.89, "gap_is_direct": false, "least_direct_gap_eV": 4.9, "density_g_per_cm3": 5.31, "volume_Å3_per_atom": 14.05, "magnetic_order": "antiferromagnetic", "kind_of_order_is_decided_in_this_method": false, "net_moment_μB_per_formula_unit": 0.0, "formation_energy_with_spin_orbit_eV_per_atom": -2.849, "band_gap_with_spin_orbit_eV": 4.54, "dimensions_of_bonding": 3, "is_polar": false, "nearest_neighbours_Å": {"Mg–F": 1.99, "Ni–F": 2.01, "Pb–F": 2.47}, "neighbours": {"Pb": "6 F at 2.47 Å [PbF₆ octahedron, angles 86 to 94°]", "Mg": "6 F at 1.99 Å [MgF₆ octahedron, angles 81 to 94°]", "Ni": "6 F at 2.01 Å [NiF₆ octahedron, angles 80 to 94°]", "F": "1 Mg at 1.99 Å, 1 Ni at 2.01 Å and 1 Pb at 2.47 Å"}, "shortest_distances_of_other_pairs_Å": {"Mg–Ni": 3.04}, "lowest_mixture_of_other_formulas": [{"formula": "Pb2NiF6", "space_group": "P4_2/ncm", "share_of_atoms": 0.5, "formation_energy_eV_per_atom": -2.495, "structure_is_by_analogy": true}, {"formula": "MgF2", "space_group": "P4_2/mnm", "share_of_atoms": 0.333, "formation_energy_eV_per_atom": -3.849, "structure_is_from": "the Materials Project"}, {"formula": "NiF2", "space_group": "P4_2/mnm", "share_of_atoms": 0.167, "formation_energy_eV_per_atom": -2.309, "structure_is_from": "the Materials Project"}], "energy_above_that_mixture_meV_per_atom": 22}, "notes_on_the_results": {"notes": ["The lowest orders that were compared lie within 1 meV per magnetic atom of each other, so in this method the crystal would order only below about 10 K, if at all, unless other pairs of spins couple more strongly.", "Through its 6 F, Pb shares corners with 6 Mg and 6 Ni. Through its 6 F, Mg shares edges with 3 Ni, and corners with 6 Pb. Through its 6 F, Ni shares edges with 3 Mg, and corners with 6 Pb.", "The magnetic order is undecided, since the lowest states are too close to rank with confidence.", "The gap depends on the order: in r²SCAN+U and on the same k-points, another state, with a net moment of 2.0 μB per formula unit, has a gap that is 0.18 eV narrower.", "Occupations of the d shells' natural orbitals, out of 1 for each spin, with U = 2.4 eV on Ni: Ni, majority 1.00 × 5 and minority 1.00 × 3, 0.10 × 2.", "The band gap is indirect, from a point near k = (0.33, 0.33, 0.15) to a point near k = (0.35, 0.31, 0.45). At their nearest, the two edges' k-points lie 0.18 Å⁻¹ apart. The least direct gap lies at a point near k = (0.33, 0.33, 0.24). Here k is in the reciprocal axes of the conventional cell."]}, "run_times": {"relaxation_and_ground_state": ["The learned potential PET-OMat, first guess at the structure, which DFT may not use (18 atoms): 7 s on 4 vCPUs (Intel Xeon).", "r²SCAN+U single point, 6 runs (18 atoms): from 5 s (48 k-points, light settings) to 22 s (48 k-points, spin-polarised, light settings) on 4 vCPUs (Intel Xeon), summing to 86 s.", "r²SCAN+U single point, 6 runs (spin-polarised): from 5 s (36 atoms, 24 k-points, light settings) to 23 s (18 atoms, 196 k-points) on 16 vCPUs, summing to 67 s.", "r²SCAN+U relaxation (18 atoms, 48 k-points, spin-polarised, 5 steps): 5 s on 16 vCPUs (AMD EPYC).", "r²SCAN+U single point with band energies, 3 runs (18 atoms, 196 k-points, spin-polarised): from 11 s (bands at 37 k-points) to 57 s (bands at 63 k-points) on 16 vCPUs, summing to 79 s.", "r²SCAN+U single point with band energies (18 atoms, 32 k-points, bands at 13 k-points, spin-polarised): 17 s on 4 vCPUs (Intel Xeon).", "r²SCAN+U+SOC single point with band energies, 2 runs (18 atoms, 32 k-points): 19 s (bands at 13 k-points) and 20 s (with a search for the band edges over many further k-points) on 16 vCPUs (Intel Xeon).", "Together these used 58 vCPU-minutes."]}}